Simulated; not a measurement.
{"formula": "Pr3Al4AmO12", "space_group": "C2", "property": "band gap", "method": {"name": "HSE06, without phonons or spin–orbit coupling", "program": "our DFT code", "known_error": "We have no test on such magnets, and in our tests on four magnetic dioxides of actinides HSE06 missed the measured gap by 0.3 eV on average."}, "notes": ["Whether the gap is direct is left open, since the calculated cell is nearly 4 copies of a smaller one, whose bands it folds together.", "With americium this gap may depend on the code: in our one test, of its diiodide, VASP's was 0.4 eV narrower than our DFT code's.", "Real 4f levels can lie within the gap, and absorb light below it.", "HSE06 with spin–orbit coupling isn't set up here for magnets.", "Spin–orbit coupling, which is left out, splits a partly filled f shell, and may change this gap markedly.", "The remaining notes are on the crystal's structure and ground state.", "Nearly all the compounds of Am from which the hull is built are copies of like elements' compounds, so a missing competing phase is likelier than usual.", "Pr is calculated as trivalent, with its 4f electrons held in the core, so their moment and levels are left out. Its PAW file is pslibrary's, regenerated with an added f projector that was set by agreement with VASP.", "Pr's filled 4f level can really lie above the anions' bands, and narrow the gap greatly. Pr₂O₃'s measured optical gap is 3.9 eV (quoted by Boust et al., arXiv:2110.00400), while in our test HSE06 gave 5.3 with Pr's 4f shell frozen.", "A partly filled 5f shell has several states in r²SCAN, and a calculation can end in one that is up to 0.1 eV per atom above the lowest, with another gap and another ranking of the magnetic orders. An order of the 5f electrons can distort a crystal far more here than it really does: in our tests it strained a cubic one by 3.5%. In our tests against measurement, r²SCAN bound trivalent americium too weakly, by about 0.8 eV for each Am atom, and tetravalent by 0.4. So it can make americium divalent where it really isn't.", "The ground state's moments on americium are the spins alone, without the orbital moments that spin–orbit coupling brings. In trivalent americium, the usual kind, the orbital moment cancels the spin, so americium may really have no moment.", "r²SCAN puts the filled 5f levels of americium too high and the empty ones too low, so the real gap may be much wider than r²SCAN's, as it was by 1.5 to 2 eV in our tests of three dioxides.", "The ground state's band edges weren't searched for again with spin–orbit coupling, so its gap with that may be too wide. The ground state's two gaps alone don't show whether spin–orbit coupling has inverted the bands.", "The ground state's values with spin–orbit coupling are our DFT code's without it, plus the changes that VASP finds in r²SCAN, since our DFT code can't add it with our PAW files that hold 4f electrons in the core.", "r²SCAN can choose the wrong magnetic order, or give one to a crystal that really has none."], "caution": "The crystal's structure or ground state is in some doubt; see the notes after the results.", "values": {"band_gap_eV": 2.9, "gap_type": null, "least_direct_gap_eV": null, "band_gap_with_spin_orbit_eV": null}, "structure": {"cell": {"a": 9.194, "b": 5.365, "c": 9.201, "beta": 109.29}, "sites": [["Pr", "2a", 0, 0, 0], ["Pr", "4c", 0.2495, 0.4946, 0.251], ["Al", "4c", 0.1241, 0.9962, 0.3754], ["Al", "4c", 0.126, 0.4969, 0.8747], ["Am", "2b", 0, 0.5, 0.5], ["O", "2a", 0, 0.5478, 0], ["O", "2b", 0, 0.052, 0.5], ["O", "4c", 0.0107, 0.2449, 0.2367], ["O", "4c", 0.0139, 0.7423, 0.7329], ["O", "4c", 0.2352, 0.7449, 0.5137], ["O", "4c", 0.2383, 0.2502, 0.0148], ["O", "4c", 0.2465, 0.9452, 0.2483]], "relaxed_in": "r²SCAN", "starting_structure": "a guess, made by putting other elements into another crystal's structure, with its cell estimated from like compounds, by learned potentials and a fit to DFT's volumes"}, "ground_state": {"method": "r²SCAN", "program": "our DFT code", "energy_above_hull_meV_per_atom": 5, "band_gap_eV": 0.35, "band_gap_with_spin_orbit_eV": 0.22, "magnetic_order_without_4f_moments": "ferromagnetic", "kind_of_order_is_decided_in_this_method": false}, "notes_on_the_results": {"notes": ["The remaining notes are on the crystal's structure and ground state.", "The crystal's relaxation began in space group R32 with 20 atoms in the primitive cell, and didn't keep that symmetry.", "The magnetic order is undecided, since the lowest states are too close to rank with confidence."]}, "run_times": {"this_property": ["Our DFT code, HSE06 single point with band energies, 2 runs (20 atoms, 32 k-points, bands at 2 k-points, spin-polarised): 1.8 to 1.9 min each on 16 vCPUs (AMD EPYC).", "Our DFT code, PBEsol+U single point, 2 runs (20 atoms, 15 k-points, spin-polarised): 7 to 12 s each on 4 vCPUs (AMD EPYC).", "Our DFT code, PBEsol+U search for the lowest filling of the orbitals (20 atoms, 15 k-points, spin-polarised, light settings): 31 s on 4 vCPUs (AMD EPYC).", "Together these used 62 vCPU-minutes."]}}